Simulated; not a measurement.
{"formula": "CsAs4F13", "space_group": "I-4", "property": "Seebeck coefficient against doping and temperature", "of": {"carriers": "holes"}, "method": {"name": "Boltzmann equation at a constant relaxation time, on HSE06's bands with spin–orbit coupling, as our own script fitted them to its levels and r²SCAN's", "program": "The DFT code and BoltzTraP2 26.3.1", "known_error": "In our only tests with gaps over 1 eV in r²SCAN, on three oxides and TiCoSb, whose gaps reach 2.2 eV, it fell short of all 14 measured coefficients, typically by a third."}, "notes": ["BoltzTraP2 interpolated the bands from 53 k-points that symmetry leaves distinct, and misses further points near the edges by about 1 meV.", "Each mass is that of one parabolic band with as many holes and the same conductivity or Seebeck coefficient.", "The values without an axis are for grains of all orientations side by side.", "While one sign of carrier conducts, the coefficient depends on how the relaxation time changes with energy, and not on its length. The second set of values has scattering in proportion to the density of states, which in doped crystals missed measurements by more, nearly always falling short, and sometimes had the wrong sign.", "Doping only moves the Fermi level in the static crystal's bands, which is crude at 10²¹ per cm³. Phonon drag and polarons are left out, and whether the crystal can be so doped or so heated isn't calculated.", "The remaining notes are on the crystal's structure and ground state.", "The gap of a halide in r²SCAN is typically 25 to 35% too narrow, by our tests."], "caution": "Some of these results are doubtful; see the notes after them.", "structure": {"cell": {"a": 9.503, "c": 6.759}, "sites": [["Cs", "2a", 0, 0, 0], ["As", "8g", 0.0137, 0.3055, 0.4844], ["F", "2c", 0, 0.5, 0.25], ["F", "8g", 0.0764, 0.1658, 0.6367], ["F", "8g", 0.0835, 0.6463, 0.9237], ["F", "8g", 0.1141, 0.2409, 0.2885]], "relaxed_in": "r²SCAN", "starting_structure": "a measured one from the Crystallography Open Database"}, "values": {"net_doping_per_cm3": [1e+18, 1e+19, 1e+20, 1e+21], "seebeck_coefficient_microvolt_per_K": {"300 K": [703, 505, 308, 123], "600 K": [764, 565, 367, 170], "900 K": [798, 600, 402, 204]}, "seebeck_coefficient_with_scattering_by_density_of_states_microvolt_per_K": {"300 K": [652, 454, 258, 90], "600 K": [748, 550, 353, 169], "900 K": [796, 597, 400, 207]}, "seebeck_coefficient_by_axis_microvolt_per_K": {"a": {"300 K": [708, 510, 313, 128], "600 K": [770, 572, 374, 177], "900 K": [807, 608, 410, 213]}, "c": {"300 K": [689, 491, 294, 106], "600 K": [742, 543, 344, 143], "900 K": [765, 567, 368, 166]}}, "conductivity_over_relaxation_time_1e18_per_ohm_m_s": {"300 K": [0.0046, 0.046, 0.45, 4.0], "600 K": [0.0034, 0.033, 0.33, 3.0], "900 K": [0.0027, 0.027, 0.27, 2.5]}, "conductivity_over_relaxation_time_by_axis_1e18_per_ohm_m_s": {"a": {"300 K": [0.0051, 0.051, 0.5, 4.6], "600 K": [0.0039, 0.039, 0.39, 3.5], "900 K": [0.0032, 0.032, 0.32, 3.0]}, "c": {"300 K": [0.0036, 0.035, 0.35, 2.8], "600 K": [0.0023, 0.023, 0.22, 1.9], "900 K": [0.0016, 0.016, 0.16, 1.4]}}, "fermi_level_below_the_valence_band_top_eV": {"300 K": [-0.15, -0.09, -0.03, 0.05], "600 K": [-0.36, -0.24, -0.12, 0.01], "900 K": [-0.58, -0.4, -0.22, -0.03]}, "conductivity_mass_in_electron_masses": {"300 K": [6.2, 6.2, 6.2, 7.1], "600 K": [8.4, 8.4, 8.5, 9.5], "900 K": [10, 10, 11, 11]}, "seebeck_mass_in_electron_masses": {"300 K": [5.1, 5.1, 5.0, 4.7], "600 K": [4.1, 4.1, 4.0, 3.7], "900 K": [3.5, 3.5, 3.5, 3.3]}, "highest_power_factor_over_relaxation_time_1e10_W_per_m_K2_s": {"300 K": 6.7, "600 K": 8.7, "900 K": 10}, "doping_at_that_power_factor_per_cm3": {"300 K": 5e+20, "600 K": 8e+20, "900 K": 1e+21}, "seebeck_coefficient_at_that_power_factor_microvolt_per_K": {"300 K": 170, "600 K": 189, "900 K": 204}, "gap_of_these_bands_eV": 6.86}, "ground_state": {"method": "r²SCAN", "program": "dft", "energy_above_hull_meV_per_atom": 0, "magnetic_order": "none"}, "notes_on_the_results": {"notes": ["The holes are so heavy that they may hop rather than move in bands, which the calculation assumes.", "The bands are r²SCAN's, corrected by a fit to HSE06's own levels at 36 k-points. Near the edges the fit misses a point that is left out of it by about 1 meV, on average.", "The bands have a gap of 6.86 eV, against a gap of 5.83 eV in r²SCAN with spin–orbit coupling.", "Within 0.3 eV of their top, the valence bands have maxima at Γ (one valley) and at the zone-boundary point k = (0.5, 0.5, 0) (2 valleys, 0.23 eV lower). Here k is in the reciprocal axes of the conventional cell. Valleys with a barrier of under 15 meV between them count as one.", "The highest power factor is sought among the dopings of 10¹⁷ to 10²¹ per cm³ that give the coefficient the carriers' own sign, and leave the Fermi level within 0.5 eV of the gap. At 900 K it is still rising at one of those limits."]}, "run_times": {"this_property": ["r²SCAN+SOC single point with band energies, 4 runs (18 atoms, 32 k-points): from 16 s (bands at 6 k-points) to 39 s (bands at 51 k-points) on 16 vCPUs (AMD EPYC), summing to 1.7 min.", "Gaussian-process model of a hybrid's correction to the bands, 3 runs: 1 to 2 s each on 4 vCPUs (Intel Xeon), summing to 4 s.", "HSE06+SOC single point with band energies, 5 runs (18 atoms, 3×3×3 k-mesh, bands at 6 k-points, light settings): 91 s to 1.7 min each on 32 vCPUs (AMD EPYC), summing to 8.1 min.", "BoltzTraP2, band interpolation and Boltzmann transport (18 atoms, 18 bands, 53 irreducible k-points): 6 s on 4 vCPUs (Intel Xeon).", "BoltzTraP2, band interpolation and search for valleys (18 atoms, 18 bands, 53 irreducible k-points): 2 s on 4 vCPUs (Intel Xeon).", "Together these used 4.8 vCPU-hours."]}}